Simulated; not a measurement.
{"formula": "EuPtH6", "space_group": "R-3m", "property": "band gap", "method": {"name": "HSE06, without phonons or spin–orbit coupling", "program": "our DFT code", "known_error": "In our tests on three rock-salt chalcogenides of divalent europium, HSE06's gap was 1 to 1.5 eV narrower than the measured one, and we have no test on its other compounds."}, "notes": ["The least direct gap is taken within one spin.", "With divalent europium this gap depends on the code: VASP's is usually about 0.3 eV narrower than our DFT code's.", "HSE06 with spin–orbit coupling isn't set up here for magnets.", "Spin–orbit coupling, which is left out, may change this gap.", "Coordinates of k are in the reciprocal axes of the conventional cell.", "The remaining notes are on the crystal's structure and ground state.", "r²SCAN can make the volume of a compound of divalent Eu 5% too small.", "r²SCAN can choose the wrong magnetic order in a metal."], "caution": "The crystal's structure or ground state is in some doubt; see the notes after the results.", "structure": {"cell": {"a": 4.742, "c": 12.27}, "sites": [["Eu", "3a", 0, 0, 0], ["Pt", "3b", 0, 0, 0.5], ["H", "18h", 0.165, 0.835, 0.4255]], "relaxed_in": "r²SCAN", "starting_structure": "a guess, made by putting other elements into another crystal's structure, and relaxing or resizing it with learned potentials"}, "values": {"band_gap_eV": 1.53, "gap_type": "indirect", "valence_top_at": "Γ", "conduction_bottom_at": "zone-boundary point k = (0, 0.5, 1)", "least_direct_gap_eV": 1.77, "least_direct_gap_at": "zone-boundary point k = (0, 0.5, 1)", "band_gap_with_spin_orbit_eV": null}, "ground_state": {"method": "r²SCAN", "program": "our DFT code", "energy_above_hull_meV_per_atom": 0, "band_gap_eV": 0.0, "band_gap_with_spin_orbit_eV": 0.0, "magnetic_order": "ferromagnetic", "kind_of_order_is_decided_in_this_method": false}, "notes_on_the_results": {"notes": ["Both edges belong to the majority spin.", "The structure was relaxed as a metal's, since r²SCAN leaves it no gap.", "The remaining notes are on the crystal's structure and ground state.", "The magnetic order is undecided, since the lowest states are too close to rank with confidence.", "r²SCAN puts europium's filled 4f states too high, which often closes a gap, and then makes its magnetic order unreliable. In that functional the crystal's electrons nearly fill whole bands, so the real one may well be a semiconductor.", "Spin–orbit coupling takes the ground state's density of states at the Fermi level from 0.04 to 0.23 per eV per atom."]}, "run_times": {"this_property": ["Our DFT code, HSE06 single point (8 atoms, 6×6×6 k-mesh, spin-polarised): 18 s on 16 vCPUs (Intel Xeon)."]}}